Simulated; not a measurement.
{"formula": "Ir2HfAl", "space_group": "P4/mmm", "property": "plasma frequency and Fermi velocity", "method": {"name": "r²SCAN", "program": "The DFT code and BoltzTraP2 26.3.1", "known_error": "In our tests on 28 metals, its plasma frequencies missed the measured ones by 13% in the median and were mostly too high, most of all in the magnets Fe and FeSn, at 1.7 and 2.6 times the measured."}, "notes": ["BoltzTraP2 interpolated the bands from 294 irreducible k-points. The sums over the Fermi surface are at 300 K, without spin–orbit coupling. The plasma frequency is Drude's, unscreened. All electrons are taken to have one mean free path λ, which isn't calculated. Correlations that make electrons heavier are left out."], "caution": "Some of these results are doubtful; see the notes after them.", "values": {"plasma_frequency_eV": 5.13, "rms_fermi_velocity_1e5_m_per_s": 8.06, "resistivity_times_mean_free_path_1e-16_ohm_m2": 15.7, "lowest_plasma_frequency_eV": 1.91, "highest_plasma_frequency_eV": 8.46, "resistivity_times_mean_free_path_along_best_axis_1e-16_ohm_m2": 5.96, "resistivity_times_mean_free_path_along_worst_axis_1e-16_ohm_m2": 86.7}, "structure": {"cell": {"a": 4.211, "c": 3.508}, "sites": [["Ir", "2e", 0, 0.5, 0.5], ["Hf", "1a", 0, 0, 0], ["Al", "1c", 0.5, 0.5, 0]], "relaxed_in": "r²SCAN", "starting_structure": "a calculated one from the Alexandria database"}, "ground_state": {"method": "r²SCAN", "program": "dft", "energy_above_hull_meV_per_atom": 52, "magnetic_order": "none"}, "notes_on_the_results": {"notes": ["The plasma frequency is 1.91 eV in the ab plane and 8.46 along c, with a root mean square of 5.13. On their own k-mesh, these sums have 0.24 states per eV and atom at the Fermi level.", "The resistivity times λ is 86.7 × 10⁻¹⁶ Ω m² in the ab plane and 5.96 along c, with a harmonic mean of 15.7.", "Its free electrons move almost only along one direction. Such a metal often opens a gap by a Peierls distortion, which needs a larger cell or less symmetry than the relaxation allows.", "The remaining notes are on the crystal's structure and ground state.", "The crystal lies 52 meV per atom above another structure of this formula, one from OQMD in space group I4/mmm."]}, "run_times": {"this_property": ["r²SCAN single point with band energies, 3 runs (4 atoms, 686 k-points): from 11 s (bands at 294 k-points) to 18 s (bands at 320 k-points) on 4 vCPUs (Intel Xeon), summing to 43 s.", "BoltzTraP2, band interpolation and Boltzmann transport, 2 runs (4 atoms, 5 bands): 6 s (120 irreducible k-points) and 8 s (294 irreducible k-points) on 4 vCPUs (AMD EPYC).", "Together these used 3.8 vCPU-minutes."]}}